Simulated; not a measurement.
{"subject": "A step of wet etching: the Si–Si bond of SiH₂(SiH₃)–SiH₃, attacked in water by H₂O₂, as an oxidant, with 2 further water molecules", "context": "The cluster is a free molecule that stands for one site of silicon, with no lattice to hold it. The etchant is met in peroxide baths. Clusters and etchants are crossed systematically, so this needn't be a workable etch, and one step's rate isn't a film's etch rate.", "cluster_smiles": "[SiH3][SiH2:1][SiH3:2]", "etchant_smiles": "[OH:3][OH:4]", "numbered_atoms": "1 is the centre, 2 leaves it, and 3 or an atom like it attacks, and parts from 4. Protons on N, O, S and halogens are free to move, so the names are of the starting forms.", "total_charge": 0, "method": {"search": "A learned potential (OrbMol-v2), with a correction for the solvent that we fitted to DFT, searched at random for the complexes, intermediates and saddles, with protons passing directly or by way of the other molecules. It kept only paths on which the named etchant breaks the named bond, though a water may bind the centre too, and which leave the cluster's other bonds whole. So an attack by another of the molecules, on another bond or on a capping group may be faster. Most of that search ran on a quicker network that we taught to copy the potential, which then refined the lowest. All structures are closed shells, so no path by way of radicals, or of the solid's own electrons and holes, was searched.", "structures_and_vibrations": "B3LYP-D4 in PySCF, in a C-PCM continuum of water with SMD's radii (but at least 2 Å for metals), then converged the lowest candidates, followed each saddle downhill to both its ends by relaxations in short steps, and gave the vibrations, by differences of its forces. Its basis is def2-SVP on H to F, and def2-TZVP on heavier atoms without the main groups' f functions, with diffuse functions on N, chalcogens and halogens. Every structure, vibration and energy here is from DFT or beyond. ", "energies": "Final energies are single points by PySCF, in the def2-TZVPD basis with density fitting, in SMD's continuum of water at 25 °C, with SMD18's radii for Br and I and at least 2 Å for each metal. Elements past Kr have def2's scalar-relativistic core potentials, and there is no other relativity, no spin–orbit coupling and no counterpoise correction. The second continuum is C-PCM, with 1.2 times the van der Waals radii (1.32 Å for H, and at least 2.4 Å for metals) and no surface tensions. The values in a vacuum are on the same structures. There most ions with two or more negative charges don't bind their last electrons, which only the basis holds in. CCSD(T) is a composite estimate of its basis limit in a vacuum, with ωB97M-V's solvation energy added: Hartree–Fock in quadruple zeta, MP2's correlation extrapolated from triple and quadruple zeta (both by PySCF), and Psi4's DLPNO-CCSD(T) less its local MP2 in triple zeta, with its normal cut-offs, but for a tight one on pairs and looser ones on triples. The bases are jun-cc-pV(n+d)Z for H, B to F and Al to Cl, cc-pwCVnZ for the d block, and aug-cc-pwCVnZ less its highest diffuse shell for the heavier p block, with core potentials from Cu on. The d block's outer cores and the heavier p block's d shells are correlated, and other cores are frozen. On 14 small reactions of ours, the local approximation was 0.014 eV (0.6% of their mean size) from canonical CCSD(T) on average, and at most 0.04 eV (3%), and bound every complex a little too weakly.", "charges_and_bond_orders": "Charges, Wiberg's bond orders (both in intrinsic atomic orbitals) and frontier levels are ωB97M-V's in SMD. Atoms are numbered by their lines in that point's own structure, and angles are in degrees.", "free_energies": "A free energy adds to each method's energy the zero-point and thermal terms of a rigid rotor and harmonic oscillator, with Grimme's free-rotor entropy for soft modes, at 1 mol/L. Each state is the lowest arrangement that was found for it, with no symmetry number or entropy of conformers, so values are for one bond. Changes of conformer and of hydrogen bonds, the moves of protons away from an intermediate's centre or within the reactants' and products' complexes, and a metal's uptake of water are all taken to be fast.", "barriers_and_rates": "The barrier is the largest rise in free energy along the path, from the separate reactants, their complex, or any intermediate that is reached before that rise's top. B3LYP-D4, with estimated thermal terms, judges which minima off the path are so reached. But where such a minimum seemed deep enough to raise the barrier, and its way in lay within about 30 kJ/mol of that top, ωB97M-V at 25 °C settles it for all methods. Every method's barrier is along the path that is lowest by ωB97M-V, which needn't be its own lowest. Rates are Eyring's, with no tunnelling or recrossing. The continuum is that of pure water at 25 °C at every temperature, which is a rough stand-in for a hot or concentrated bath, and its own entropy is counted in the energy. Bringing molecules together costs a gas's entropy here, so a barrier from the separate reactants probably grows too fast with temperature, by roughly 15 kJ/mol in 100 K, and these rates give no reliable activation energy."}, "known_errors": "These calculations missed their check against measurements, in every method. On 31 measured rates of molecules in water, ωB97M-V's barriers are 13 kJ/mol (17%) off on average, which is over a hundredfold in rate. It orders 49 of 53 clearly different pairs of molecules' rates rightly, but its differences are about as far off as the measured ones are large. Against 19 etch rates of Si, Ge and their compounds, each taken as one site's barrier, it's 27 kJ/mol (30%) off, and orders only 16 of 21 clear pairs rightly, so it doesn't predict selectivities. Its 22 activation energies are 30 kJ/mol (51%) too low on average. No molecule tested an oxidation, fluoride's attack on Si, or any bond of Si or Ge but Si–O, and nothing tested HfO₂, ZrO₂, a low-k film or any III–V compound but AlN. For Si–Si and Si–H bonds, ωB97M-V's barriers are 4 kJ/mol (5%) off on average against five etch rates of silicon, in baths with no oxidant. In our oxidations by peroxides, ωB97M-V is on average 14 kJ/mol (about 12% of the barrier) above CCSD(T) at 100 highest saddles whose O–O is over 1.7 Å, by up to 49, but on average level with it at 292 shorter ones. So a barrier with a long O–O is probably too high, and its choice between two mechanisms with unlike O–O lengths is unreliable. The products' complex is the lowest oxidised form that was found, which may lie further steps beyond the last saddle. In our own tests, three new searches in place of the one, with an earlier and less thorough way of following them up, moved 102 barriers by 4 kJ/mol (6%) on average, 13 of them by over 10, and by at most 26. Converging and vibrating the structures again in a triple-zeta basis on every atom moved 21 smaller cases' barriers by 1.2 kJ/mol (1.4%) on average, and by at most 4. The forces leave out the grid's response. Adding it, on a finer grid, moved 34 structures' free energies by 0.3 kJ/mol on average (0.4% of a typical barrier), and by at most 3.", "separate_reactants": {"about": "The zero of every level is the cluster alone at 1 mol/L, and the etchant together with its waters at 1 mol/L, each in the continuum. The etchant's waters are arranged as in a further search, for forms with fewer hydrogen bonds, whose softer vibrations lower the free energy. ", "cluster": {"centre": "Si2", "centre's_charge": 0.2, "centre's_neighbours": [{"atoms": "Si2–Si3", "group": "SiH₃, which leaves", "length_ang": 2.348, "bond_order": 1.01, "charge": 0.4}, {"atoms": "Si2–Si1", "group": "SiH₃", "length_ang": 2.347, "bond_order": 1.01, "charge": 0.4, "angle_from_the_leaving_atom": 111}, {"atoms": "Si2–H7", "group": "H", "length_ang": 1.489, "bond_order": 0.96, "charge": -0.11, "angle_from_the_leaving_atom": 110}, {"atoms": "Si2–H8", "group": "H", "length_ang": 1.489, "bond_order": 0.96, "charge": -0.11, "angle_from_the_leaving_atom": 110}], "highest_filled_eV": -9.796, "lowest_empty_eV": 1.121}, "etchant_with_its_waters": {"molecules": "H₂O₂ + 2 H₂O", "highest_filled_eV": -10.592, "imaginary_modes_counted_as_real_per_cm": ["34i"]}}, "mechanism": "oxidation in several steps", "lowest_path_found": [{"point": "the reactants' complex", "molecules": "Si₃H₈ + H₂O₂ + 2 H₂O", "free_energy_at_25_C_kJ_per_mol": {"ωB97M-V": 32.0, "PBE0-D3(BJ)": 30.2, "r²SCAN-D4": 30.0, "LC-ωPBE-D3(BJ)": 33.4, "CCSD(T)": 35.6, "ωB97M-V in C-PCM": 39.0}, "energy_without_thermal_terms_by_ωB97M-V_kJ_per_mol": -21.5, "centre": "Si2", "centre's_charge": 0.2, "centre's_neighbours": [{"atoms": "Si2–Si3", "group": "SiH₃, which leaves", "length_ang": 2.348, "bond_order": 1.01, "charge": 0.4}, {"atoms": "Si2–Si1", "group": "SiH₃", "length_ang": 2.347, "bond_order": 1.01, "charge": 0.4, "angle_from_the_leaving_atom": 111}, {"atoms": "Si2–H11", "group": "H", "length_ang": 1.489, "bond_order": 0.96, "charge": -0.11, "angle_from_the_leaving_atom": 109}, {"atoms": "Si2–H12", "group": "H", "length_ang": 1.488, "bond_order": 0.96, "charge": -0.12, "angle_from_the_leaving_atom": 110}]}, {"point": "saddle 1", "what": "Between the two ends of its descents, Si3–O4 forms.", "unstable_mode_per_cm": "52i", "that_mode_mostly_changes": ["Si3–O4"], "free_energy_at_25_C_kJ_per_mol": {"ωB97M-V": 125.7, "PBE0-D3(BJ)": 128.5, "r²SCAN-D4": 122.7, "LC-ωPBE-D3(BJ)": 133.2, "CCSD(T)": 138.0, "ωB97M-V in C-PCM": 135.1}, "energy_without_thermal_terms_by_ωB97M-V_kJ_per_mol": 69.8, "centre": "Si2", "centre's_charge": 0.2, "centre's_neighbours": [{"atoms": "Si2–Si3", "group": "SiH₃(O), which leaves", "length_ang": 2.338, "bond_order": 0.99, "charge": 0.46}, {"atoms": "Si2–Si1", "group": "SiH₃", "length_ang": 2.349, "bond_order": 1.0, "charge": 0.4, "angle_from_the_leaving_atom": 111}, {"atoms": "Si2–H11", "group": "H", "length_ang": 1.496, "bond_order": 0.94, "charge": -0.14, "angle_from_the_leaving_atom": 112}, {"atoms": "Si2–H12", "group": "H", "length_ang": 1.489, "bond_order": 0.96, "charge": -0.12, "angle_from_the_leaving_atom": 111}], "other_changing_bonds": [{"atoms": "Si3–O4", "length_ang": 2.41, "bond_order": 0.13}]}, {"point": "intermediate 1", "what": "an intermediate with the bond whole", "molecules": "Si₃H₁₀O₂ + 2 H₂O", "free_energy_at_25_C_kJ_per_mol": {"ωB97M-V": 118.8, "PBE0-D3(BJ)": 117.5, "r²SCAN-D4": 109.4, "LC-ωPBE-D3(BJ)": 125.3, "CCSD(T)": 131.2, "ωB97M-V in C-PCM": 127.8}, "energy_without_thermal_terms_by_ωB97M-V_kJ_per_mol": 63.7, "centre": "Si2", "centre's_charge": 0.16, "centre's_neighbours": [{"atoms": "Si2–Si3", "group": "SiH₃(O), which leaves", "length_ang": 2.355, "bond_order": 0.96, "charge": 0.52}, {"atoms": "Si2–Si1", "group": "SiH₃", "length_ang": 2.347, "bond_order": 1.01, "charge": 0.39, "angle_from_the_leaving_atom": 110}, {"atoms": "Si2–H11", "group": "H", "length_ang": 1.493, "bond_order": 0.95, "charge": -0.13, "angle_from_the_leaving_atom": 113}, {"atoms": "Si2–H12", "group": "H", "length_ang": 1.492, "bond_order": 0.96, "charge": -0.13, "angle_from_the_leaving_atom": 113}], "imaginary_modes_counted_as_real_per_cm": ["36i"]}, {"point": "saddle 2", "what": "Between the two ends of its descents, Si2–O4 forms, Si2–Si3 breaks and O4–O5 breaks.", "unstable_mode_per_cm": "122i", "that_mode_mostly_changes": ["Si2–O4", "O4–O5", "Si3–O4"], "free_energy_at_25_C_kJ_per_mol": {"ωB97M-V": 124.2, "PBE0-D3(BJ)": 120.1, "r²SCAN-D4": 102.0, "LC-ωPBE-D3(BJ)": 139.6, "CCSD(T)": 133.0, "ωB97M-V in C-PCM": 128.7}, "energy_without_thermal_terms_by_ωB97M-V_kJ_per_mol": 70.2, "centre": "Si2", "centre's_charge": 0.16, "centre's_neighbours": [{"atoms": "Si2–Si3", "group": "SiH₃(O), which leaves", "length_ang": 2.403, "bond_order": 0.85, "charge": 0.59}, {"atoms": "Si2–Si1", "group": "SiH₃", "length_ang": 2.344, "bond_order": 1.0, "charge": 0.39, "angle_from_the_leaving_atom": 120}, {"atoms": "Si2–O4", "group": "O(O)(Si)", "length_ang": 2.673, "bond_order": 0.1, "charge": -0.56, "hydrogen_bonds_accepted": 0, "angle_from_the_leaving_atom": 44}, {"atoms": "Si2–H11", "group": "H", "length_ang": 1.496, "bond_order": 0.95, "charge": -0.13, "angle_from_the_leaving_atom": 106}, {"atoms": "Si2–H12", "group": "H", "length_ang": 1.496, "bond_order": 0.95, "charge": -0.13, "angle_from_the_leaving_atom": 108}], "other_changing_bonds": [{"atoms": "Si3–O4", "length_ang": 1.898, "bond_order": 0.36}, {"atoms": "O4–O5", "length_ang": 1.532, "bond_order": 0.87}], "other_imaginary_modes_counted_as_real_per_cm": ["37i"]}, {"point": "the products' complex", "molecules": "Si₃H₈O + 3 H₂O", "free_energy_at_25_C_kJ_per_mol": {"ωB97M-V": -459.4, "PBE0-D3(BJ)": -435.0, "r²SCAN-D4": -446.9, "LC-ωPBE-D3(BJ)": -448.7, "CCSD(T)": -464.6, "ωB97M-V in C-PCM": -458.0}, "energy_without_thermal_terms_by_ωB97M-V_kJ_per_mol": -519.1, "centre": "Si2", "centre's_charge": 0.83, "centre's_neighbours": [{"atoms": "Si2–Si3", "group": "SiH₃(O), which leaves", "length_ang": 3.107, "bond_order": 0, "charge": 1.02}, {"atoms": "Si2–Si1", "group": "SiH₃", "length_ang": 2.348, "bond_order": 0.98, "charge": 0.37}, {"atoms": "Si2–O4", "group": "O(Si)", "length_ang": 1.668, "bond_order": 0.7, "charge": -1.0, "hydrogen_bonds_accepted": 1}, {"atoms": "Si2–H11", "group": "H", "length_ang": 1.487, "bond_order": 0.92, "charge": -0.15}, {"atoms": "Si2–H12", "group": "H", "length_ang": 1.486, "bond_order": 0.92, "charge": -0.16}]}], "barrier": {"at_25_C_kJ_per_mol": {"ωB97M-V": 125.7, "PBE0-D3(BJ)": 128.5, "r²SCAN-D4": 122.7, "LC-ωPBE-D3(BJ)": 139.6, "CCSD(T)": 138.0, "ωB97M-V in C-PCM": 135.1}, "range_over_the_methods_kJ_per_mol": 16.9, "that_range_as_percent_of_ωB97M-V's_barrier": 13, "by_ωB97M-V_it_runs": "from the separate reactants to saddle 1", "its_parts_by_ωB97M-V_kJ_per_mol": {"energy_in_a_vacuum": 81.2, "the_continuum": -11.4, "zero_point_energy": 5.4, "thermal_enthalpy": -1.8, "minus_T_times_entropy": 52.3}, "the_same_rise_by_the_structures'_B3LYP-D4_kJ_per_mol": 132.3}, "rates": [{"celsius": 25, "barrier_by_ωB97M-V_kJ_per_mol": 125.7, "log10_of_the_rate_per_second_with_1_mol_per_L_of_etchant": {"ωB97M-V": -9.2, "PBE0-D3(BJ)": -9.7, "r²SCAN-D4": -8.7, "LC-ωPBE-D3(BJ)": -11.7, "CCSD(T)": -11.4, "ωB97M-V in C-PCM": -10.9}, "log10_of_the_dilute_rate_constant_from_the_separate_reactants_by_ωB97M-V_L_per_mol_s": -9.2}, {"celsius": 80, "barrier_by_ωB97M-V_kJ_per_mol": 135.8, "log10_of_the_rate_per_second_with_1_mol_per_L_of_etchant": {"ωB97M-V": -7.2, "PBE0-D3(BJ)": -7.6, "r²SCAN-D4": -6.8, "LC-ωPBE-D3(BJ)": -9.3, "CCSD(T)": -9.0, "ωB97M-V in C-PCM": -8.6}}], "another_path": {"mechanism": "oxidation in several steps", "points": ["the reactants' complex", {"point": "saddle 3", "what": "Between the two ends of its descents, Si2–O4 forms.", "unstable_mode_per_cm": "66i", "that_mode_mostly_changes": ["Si2–O4"], "free_energy_at_25_C_kJ_per_mol": {"ωB97M-V": 127.4, "PBE0-D3(BJ)": 128.7, "r²SCAN-D4": 121.0, "LC-ωPBE-D3(BJ)": 135.4, "CCSD(T)": 139.6, "ωB97M-V in C-PCM": 136.0}, "energy_without_thermal_terms_by_ωB97M-V_kJ_per_mol": 72.0, "centre": "Si2", "centre's_charge": 0.3, "centre's_neighbours": [{"atoms": "Si2–Si3", "group": "SiH₃, which leaves", "length_ang": 2.344, "bond_order": 0.99, "charge": 0.38}, {"atoms": "Si2–Si1", "group": "SiH₃", "length_ang": 2.343, "bond_order": 0.99, "charge": 0.38, "angle_from_the_leaving_atom": 119}, {"atoms": "Si2–O4", "group": "O(O)", "length_ang": 2.242, "bond_order": 0.18, "charge": -0.62, "hydrogen_bonds_accepted": 0, "angle_from_the_leaving_atom": 85}, {"atoms": "Si2–H11", "group": "H", "length_ang": 1.492, "bond_order": 0.92, "charge": -0.14, "angle_from_the_leaving_atom": 118}, {"atoms": "Si2–H12", "group": "H", "length_ang": 1.532, "bond_order": 0.84, "charge": -0.23, "angle_from_the_leaving_atom": 99}], "other_imaginary_modes_counted_as_real_per_cm": ["107i", "80i"]}, {"point": "intermediate 2", "what": "an adduct", "molecules": "Si₃H₁₀O₂ + 2 H₂O", "free_energy_at_25_C_kJ_per_mol": {"ωB97M-V": 121.9, "PBE0-D3(BJ)": 120.6, "r²SCAN-D4": 112.1, "LC-ωPBE-D3(BJ)": 129.8, "CCSD(T)": 135.1, "ωB97M-V in C-PCM": 131.9}, "energy_without_thermal_terms_by_ωB97M-V_kJ_per_mol": 64.3, "centre": "Si2", "centre's_charge": 0.37, "centre's_neighbours": [{"atoms": "Si2–Si3", "group": "SiH₃, which leaves", "length_ang": 2.347, "bond_order": 0.97, "charge": 0.35}, {"atoms": "Si2–Si1", "group": "SiH₃", "length_ang": 2.347, "bond_order": 0.97, "charge": 0.35, "angle_from_the_leaving_atom": 117}, {"atoms": "Si2–O4", "group": "O(O)", "length_ang": 2.005, "bond_order": 0.29, "charge": -0.59, "hydrogen_bonds_accepted": 0, "angle_from_the_leaving_atom": 94}, {"atoms": "Si2–H11", "group": "H", "length_ang": 1.5, "bond_order": 0.89, "charge": -0.16, "angle_from_the_leaving_atom": 121}, {"atoms": "Si2–H12", "group": "H", "length_ang": 1.562, "bond_order": 0.77, "charge": -0.26, "angle_from_the_leaving_atom": 90}]}, {"point": "saddle 4", "what": "Between the two ends of its descents, Si3–O5 forms, Si2–Si3 breaks and O4–O5 breaks.", "unstable_mode_per_cm": "353i", "that_mode_mostly_changes": ["O4–O5", "Si3–O5", "Si2–O5"], "free_energy_at_25_C_kJ_per_mol": {"ωB97M-V": 130.3, "PBE0-D3(BJ)": 124.0, "r²SCAN-D4": 102.4, "LC-ωPBE-D3(BJ)": 148.7, "CCSD(T)": 138.3, "ωB97M-V in C-PCM": 135.4}, "energy_without_thermal_terms_by_ωB97M-V_kJ_per_mol": 78.0, "centre": "Si2", "centre's_charge": 0.45, "centre's_neighbours": [{"atoms": "Si2–Si3", "group": "SiH₃, which leaves", "length_ang": 2.404, "bond_order": 0.83, "charge": 0.35}, {"atoms": "Si2–Si1", "group": "SiH₃", "length_ang": 2.349, "bond_order": 0.97, "charge": 0.34, "angle_from_the_leaving_atom": 117}, {"atoms": "Si2–O5", "group": "O(O)", "length_ang": 1.861, "bond_order": 0.4, "charge": -0.56, "hydrogen_bonds_accepted": 0, "angle_from_the_leaving_atom": 76}, {"atoms": "Si2–H11", "group": "H", "length_ang": 1.558, "bond_order": 0.76, "charge": -0.26, "angle_from_the_leaving_atom": 86}, {"atoms": "Si2–H12", "group": "H", "length_ang": 1.497, "bond_order": 0.9, "charge": -0.17, "angle_from_the_leaving_atom": 127}], "other_changing_bonds": [{"atoms": "Si3–O5", "length_ang": 2.668, "bond_order": 0.12}, {"atoms": "O4–O5", "length_ang": 1.567, "bond_order": 0.83}], "other_imaginary_modes_counted_as_real_per_cm": ["120i"]}, "the products' complex"], "barrier_at_25_C_kJ_per_mol": {"ωB97M-V": 130.3, "PBE0-D3(BJ)": 128.7, "r²SCAN-D4": 121.0, "LC-ωPBE-D3(BJ)": 148.7, "CCSD(T)": 139.6, "ωB97M-V in C-PCM": 136.0}}, "net_reaction": {"about": "That bond's reaction with the neutral reagent, between separate molecules in the continuum with no explicit water, each at 1 mol/L but for water, which is pure. The path's own products may differ from these, as by taking up water. Against eight measured equilibria, ωB97M-V's net reactions are 28 kJ/mol (109%) too favourable for the four in which HF replaces a borate's OH, and 6 (47%) off on average for the rest.", "smiles": "OO + [SiH3][SiH2][SiH3] >> O + [SiH3]O[SiH2][SiH3]", "free_energy_at_25_C_kJ_per_mol": {"ωB97M-V": -490.0, "PBE0-D3(BJ)": -463.2, "r²SCAN-D4": -476.5, "LC-ωPBE-D3(BJ)": -479.0, "CCSD(T)": -498.5, "ωB97M-V in C-PCM": -492.0}, "energy_without_thermal_terms_by_ωB97M-V_kJ_per_mol": -505.6}, "starts_in_the_search": 8813, "doubts": ["Some of these results are doubtful; see the notes after them."], "series": ["Si–SiH₃, with H or SiH₃ on the centre, in which what changes is the number of SiH₃ groups on the centre", "Si(SiH₃)–SiH₃, with H or OH on the centre, in which what changes is the number of OH groups on the centre", "Si(SiH₃)–SiH₃, with H or F on the centre, in which what changes is the number of F groups on the centre", "MH₂ with two M′H₃ groups, one of which leaves, in which what changes is the elements M and M′", "SiH₂(SiH₃)–SiH₃ with each etchant"], "structures_ang": {"the separate cluster": ["Si 0.111 -1.782 0.814", "Si -0.860 0.305 0.353", "Si 0.521 1.559 -1.073", "H 0.327 -2.533 -0.451", "H 1.427 -1.596 1.481", "H -0.759 -2.597 1.703", "H -2.189 0.105 -0.289", "H -1.071 1.049 1.626", "H -0.070 2.893 -1.359", "H 0.709 0.839 -2.360", "H 1.854 1.757 -0.445"], "the reactants' complex": ["Si -0.727 -0.502 -2.471", "Si -1.831 -0.029 -0.454", "Si -1.513 2.208 0.181", "O 0.909 0.394 2.549", "O 0.670 -1.026 2.609", "O 2.248 0.567 0.219", "O 1.736 -2.136 0.189", "H 0.701 -0.099 -2.384", "H -0.793 -1.952 -2.793", "H -1.361 0.257 -3.582", "H -3.288 -0.290 -0.617", "H -1.332 -0.938 0.612", "H -0.073 2.567 0.123", "H -2.011 2.452 1.561", "H -2.254 3.101 -0.750", "H 1.375 0.502 1.670", "H -0.282 -1.091 2.402", "H 2.158 -0.388 -0.010", "H 1.772 1.043 -0.478", "H 1.394 -1.928 1.084", "H 2.501 -2.711 0.340"], "saddle 1": ["Si 2.447 1.386 0.715", "Si 2.030 -0.816 0.009", "Si 0.966 -0.827 -2.072", "O -0.580 0.387 -0.676", "O -1.400 -0.512 0.142", "O -1.216 0.417 2.516", "O -3.800 -0.230 -0.695", "H 2.524 2.314 -0.445", "H 1.370 1.879 1.617", "H 3.732 1.500 1.461", "H 3.333 -1.551 -0.013", "H 1.201 -1.489 1.046", "H -0.218 -1.715 -2.204", "H 1.959 -1.491 -3.005", "H 0.815 0.511 -2.702", "H -1.094 -0.290 3.171", "H -1.336 -0.154 1.105", "H -0.420 0.970 2.591", "H -2.367 -0.388 -0.186", "H -3.902 -0.608 -1.584", "H -4.043 0.705 -0.791"], "intermediate 1": ["Si 2.637 1.283 0.847", "Si 1.969 -0.823 0.054", "Si 0.735 -0.562 -1.935", "O -0.741 0.338 -0.833", "O -1.439 -0.575 0.077", "O -1.116 0.497 2.351", "O -3.874 -0.486 -0.621", "H 3.345 2.054 -0.213", "H 1.447 2.078 1.262", "H 3.549 1.198 2.022", "H 3.195 -1.656 -0.128", "H 1.189 -1.459 1.155", "H -0.273 -1.609 -2.277", "H 1.840 -1.057 -2.892", "H 0.630 0.816 -2.516", "H -0.533 -0.060 2.892", "H -1.332 -0.148 1.019", "H -0.625 1.329 2.235", "H -2.438 -0.530 -0.203", "H -4.027 -1.039 -1.406", "H -4.138 0.410 -0.890"], "saddle 2": ["Si 0.221 2.223 -1.384", "Si -1.355 0.631 -2.075", "Si -1.492 -1.502 -0.978", "O -0.142 -0.573 -0.021", "O 0.550 -1.344 1.109", "O 2.911 -0.492 0.678", "O -0.515 -0.308 3.176", "H 1.601 1.661 -1.432", "H 0.226 3.456 -2.226", "H -0.042 2.656 0.015", "H -1.117 0.346 -3.525", "H -2.711 1.260 -2.008", "H -2.615 -1.933 -1.958", "H -2.287 -1.733 0.268", "H -0.560 -2.624 -1.309", "H 0.156 -0.919 1.965", "H 1.525 -1.014 1.005", "H 3.374 -0.143 1.457", "H 2.822 0.267 0.075", "H -0.087 -0.575 4.006", "H -0.461 0.662 3.164"], "the products' complex": ["Si 1.639 -1.230 -1.334", "Si 0.113 -2.024 0.264", "Si -2.098 -0.288 1.586", "O -0.585 -0.740 1.069", "O 0.633 2.561 -0.882", "O 1.219 1.417 1.549", "O -1.732 1.329 -1.632", "H 0.943 -0.413 -2.360", "H 2.698 -0.407 -0.694", "H 2.276 -2.398 -1.999", "H -0.968 -2.813 -0.384", "H 0.791 -2.889 1.263", "H -2.374 -0.926 2.896", "H -3.114 -0.723 0.600", "H -2.097 1.183 1.734", "H 0.653 0.622 1.476", "H 1.352 2.361 -1.501", "H 2.123 1.074 1.617", "H 0.919 2.166 -0.022", "H -0.866 1.724 -1.373", "H -1.523 0.415 -1.872"], "saddle 3": ["Si 2.246 1.311 0.601", "Si 0.070 1.429 1.460", "Si -1.679 1.997 0.007", "O -0.250 -0.670 0.739", "O -0.067 -0.942 -0.693", "O -2.317 -1.824 -1.501", "O 1.751 -2.723 -0.811", "H 2.425 0.391 -0.553", "H 3.188 0.858 1.666", "H 2.714 2.659 0.165", "H -0.262 0.575 2.639", "H 0.227 2.764 2.194", "H -2.978 1.496 0.542", "H -1.525 1.427 -1.358", "H -1.818 3.473 -0.155", "H 0.651 -1.681 -0.745", "H -0.969 -1.322 -1.020", "H -2.943 -1.085 -1.575", "H -2.721 -2.431 -0.859", "H 1.647 -3.397 -0.118", "H 2.608 -2.304 -0.625"], "intermediate 2": ["Si 2.242 1.198 0.629", "Si 0.023 1.155 1.392", "Si -1.614 2.058 -0.027", "O -0.298 -0.734 0.800", "O -0.097 -0.934 -0.636", "O -2.309 -1.784 -1.508", "O 1.714 -2.682 -0.823", "H 2.698 0.061 -0.222", "H 3.179 1.252 1.791", "H 2.479 2.447 -0.152", "H -0.350 0.455 2.665", "H 0.219 2.550 2.067", "H -1.056 3.245 -0.741", "H -2.765 2.564 0.779", "H -2.195 1.161 -1.067", "H 0.632 -1.675 -0.713", "H -1.004 -1.305 -0.993", "H -2.897 -1.016 -1.609", "H -2.758 -2.362 -0.868", "H 1.605 -3.401 -0.179", "H 2.553 -2.253 -0.582"], "saddle 4": ["Si 0.968 -1.059 2.267", "Si -1.049 -0.282 1.348", "Si -2.238 -1.761 -0.127", "O 0.601 1.367 -0.394", "O -0.420 0.180 -0.342", "O -0.498 2.900 -2.118", "O 2.715 0.265 -1.307", "H 2.202 -0.712 1.501", "H 1.172 -0.555 3.657", "H 0.939 -2.549 2.365", "H -1.903 -0.899 2.495", "H -1.392 1.138 1.677", "H -3.682 -1.383 -0.060", "H -1.917 -1.937 -1.571", "H -2.124 -3.110 0.502", "H 0.191 1.986 -1.109", "H 1.445 0.925 -0.790", "H 0.041 3.679 -2.332", "H -0.639 2.450 -2.968", "H 2.540 -0.305 -2.075", "H 3.048 -0.337 -0.620"]}, "notes_on_the_results": {"doubts": ["For saddle 3: a further imaginary mode of 107i cm⁻¹ remained, though it was pushed along that mode and relaxed again.", "For saddle 4: a further imaginary mode of 120i cm⁻¹ remained, though it was pushed along that mode and relaxed again."]}, "run_times": ["search by a learned potential (OrbMol-v2) plus a model of solvation, 4 runs (10 to 21 atoms): 46 to 1,325 s each on 16 vCPUs (AMD EPYC, Intel Xeon).", "convergence of saddles, with the descents to their ends, by B3LYP-D4 in C-PCM water, in PySCF, 7 runs (21 atoms): 287 to 1,051 s each on 8 vCPUs (AMD EPYC, Intel Xeon).", "relaxation of the lowest candidates by B3LYP-D4 in C-PCM water, in PySCF, 5 runs (21 atoms): 108 to 365 s each on 8 vCPUs (AMD EPYC, Intel Xeon).", "vibrations by B3LYP-D4 in C-PCM water, in PySCF, 8 runs (21 atoms): 235 to 403 s each on 16 vCPUs (AMD EPYC, Intel Xeon).", "def2-TZVPD single points in PySCF, in four functionals in SMD water, and in ωB97M-V also in C-PCM and a vacuum, 16 runs (3 to 21 atoms): 18 to 616 s each on 4 vCPUs (AMD EPYC, Intel Xeon).", "relaxation of the lowest candidates by B3LYP-D4 in C-PCM water, in PySCF, 5 runs (3 to 12 atoms): 17 to 123 s each on 4 vCPUs (AMD EPYC).", "vibrations by B3LYP-D4 in C-PCM water, in PySCF, 5 runs (3 to 12 atoms): 7 to 183 s each on 4 vCPUs (AMD EPYC).", "search by a learned potential (OrbMol-v2) plus a model of solvation, 2 runs (3 to 4 atoms): 10 to 60 s each on 4 vCPUs (AMD EPYC)."]}